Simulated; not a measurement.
{"formula": "Al4GeO8", "space_group": "C2/m", "property": "band gap under pressure", "method": {"name": "r²SCAN, from cells of slightly less and more volume with the shape and atoms relaxed, at 0 K", "program": "dft", "known_error": "In our tests of r²SCAN on nine mostly stiff crystals without moments, the gap's dE/d ln V was on average 1.0 eV from the measured one and its dE/dP 7 meV per GPa, though a soft crystal's error per GPa can be many times that."}, "notes": ["The remaining notes are on the crystal's structure and ground state.", "The gap in r²SCAN is typically 20 to 30% too narrow, by our tests."], "values": {"gap_slope_with_pressure_meV_per_GPa": 48.1, "gap_slope_with_log_volume_eV": -8.89, "least_direct_gap_slope_with_log_volume_eV": -8.96, "hydrostatic_bulk_modulus_GPa": 185}, "structure": {"cell": {"a": 11.729, "b": 2.911, "c": 9.144, "beta": 124.61}, "sites": [["Al", "4i", 0.2395, 0, 0.6357], ["Al", "4i", 0.4622, 0, 0.2855], ["Ge", "2a", 0, 0, 0], ["O", "4i", 0.1073, 0, 0.6901], ["O", "4i", 0.165, 0, 0.2206], ["O", "4i", 0.3558, 0, 0.5402], ["O", "4i", 0.4385, 0, 0.0771]], "relaxed_in": "r²SCAN", "starting_structure": "a calculated one, made by putting other elements into a structure from the Materials Project or the Crystallography Open Database and relaxing it with the learned potential PET-OMat"}, "ground_state": {"method": "r²SCAN", "program": "dft", "energy_above_hull_meV_per_atom": 15, "band_gap_eV": 4.8, "magnetic_order": "none"}, "notes_on_the_results": {"notes": ["With 2% less and more volume (steps of 0.02 in ln V), and the shape and atoms relaxed, the pressure changes by +3.81 and −3.59 GPa, which is a bulk modulus of 185 GPa. Each 1% of volume changes a by 0.53%, b by 0.20% and c by 0.24%, and the angles too.", "The r²SCAN gap changes by +178 meV when squeezed and by −177 meV when stretched, so dE/d ln V is −8.89 eV and dE/dP is 48.1 meV per GPa.", "The least direct gap changes by +179 meV when squeezed and by −179 meV when stretched, so its dE/d ln V is −8.96 eV and its dE/dP is 48.4 meV per GPa."]}, "run_times": {"this_property": ["r²SCAN relaxation in a fixed cell, 7 runs (13 atoms, 300 k-points): from 9 s to 25 s (both of those: 3 steps) on 16 vCPUs (AMD EPYC), summing to 2.0 min.", "r²SCAN single point with band energies, 3 runs (13 atoms, bands at 64 k-points): from 5 s (80 k-points) to 11 s (81 k-points) on 4 vCPUs, summing to 27 s.", "Together these used 35 vCPU-minutes."]}}